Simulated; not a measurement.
{"material": "amorphous Ti₀.₉Al₀.₁O₁.₉₅ on Ga₂AsSb", "family": "amorphous insulators on silicon, germanium and other cubic channels", "design": {"channel": "Ga2AsSb", "host": "Ti", "guest": "Al", "share": 0.1, "nitrogen": 0}, "what": "one cell of amorphous Ti₀.₉Al₀.₁O₁.₉₅", "formula": "Al4Ti32O70", "method": "Quenched from the melt with the learned potential PET-MAD, which also gave the vibrations, and relaxed with its cell in r²SCAN (our DFT code). The gap with vibrations is from one snapshot, so its difference from the gap at rest is noisy. A gap is at Γ. It passes over one filled level for every 20 anions, and up to as many empty ones that are spread over fewer than ten atoms. The number of empty levels that are passed over is 0 in r²SCAN, 0 in HSE06, and in dielectric-dependent PBE0 0 at rest and 1 in the snapshot. So those four gaps may not all end on the same level. With no empty level passed over in each, and the same filled ones, the gaps would be 3.33, 4.56, 5.13 and 4.72 eV. Our DFT code is version 0.2.0, and VASP is version 6.6.1, in our patched build r10. PET-MAD gives forces in two ways, as the gradient of its energy and by a quicker direct prediction, which needn't agree with it. This cell was quenched with the gradient, and the glasses in the method's own check against measurements with the direct forces. The optical permittivity is from r²SCAN in VASP.", "check_against_measurements": {"summary": "This method failed its check, against internal photoemission from one group on 12 channels and photoemission from seven groups on silicon. Between channels, a change in the insulator's conduction edge over the channel's valence edge was 0.68 eV off (root mean square), where 0.5 was allowed and predicting no change gives 0.70. A change of insulator was 0.69 eV off for electrons, against 0.64, and 0.87 for holes, against 0.92. Without silica, both were about twice as far off as predicting no change. Against internal photoemission, the conduction edges of insulators other than silica lay 0.5 eV too low on silicon, on average, and 0.5 eV too high on germanium. Barriers for holes were 0.7 eV too high on average, and Al₂O₃'s and HfO₂'s on silicon 0.9 to 2.3 eV too high. Nine of the alloy channels weren't compared, SiGe among them. The channel's gap, which the barrier for electrons subtracts, is unchecked, as are the density, the permittivity and the bonds.", "properties": {}}, "caveats": ["By our own rule, a cell is partly crystallised if its cations' strongest Bragg peak is over half a perfect crystal's. Glassy ones have 0.15 to 0.4 of it, and some lie between.", "The hybrid's gaps of these glasses can miss those of real films by about 2 eV either way. Silica's is 9.9 eV against a measured 8.9 (Afanas'ev and Stesmans, 2000)."], "quench_ps": 14.4, "partly_crystallised": false, "density_g_cm3": 3.2, "optical_permittivity_zz": 4.34, "gap_ev": {"r2scan": 3.325, "hse06": 4.557, "dielectric_dependent_pbe0": 5.133, "dielectric_dependent_pbe0_with_vibrations": 4.782}, "cations": {"Al": {"anions_around": 4.25, "median_bond_angstrom": 1.785}, "Ti": {"anions_around": 5.094, "median_bond_angstrom": 1.891}}, "largest_force_left_ev_angstrom": 0.041, "structure_from_learned_potential": {"lattice_angstrom": [[11.287, 0.0, 0.0], [0.0, 11.287, 0.0], [0.0, 0.0, 11.287]], "sites_fractional": [["O", 0.2662, 0.003, 0.6342], ["O", 0.6882, 0.7164, 0.6062], ["O", 0.4228, 0.5458, 0.9754], ["O", 0.869, 0.3721, 0.1871], ["O", 0.1109, 0.9847, 0.3119], ["O", 0.3088, 0.8794, 0.4176], ["Ti", 0.3403, 0.8546, 0.1093], ["Ti", 0.2088, 0.8536, 0.6251], ["Ti", 0.5349, 0.7777, 0.6648], ["O", 0.3816, 0.611, 0.4063], ["Ti", 0.3203, 0.1432, 0.6927], ["O", 0.7027, 0.956, 0.2531], ["O", 0.7019, 0.8009, 0.9867], ["Ti", 0.1214, 0.6609, 0.1788], ["Ti", 0.7184, 0.0602, 0.3825], ["O", 0.2057, 0.5373, 0.114], ["Ti", 0.3923, 0.0007, 0.336], ["O", 0.4645, 0.4434, 0.2041], ["O", 0.0602, 0.3525, 0.0291], ["O", 0.2407, 0.7717, 0.212], ["Ti", 0.8104, 0.0898, 0.682], ["Ti", 0.0184, 0.0485, 0.4601], ["Ti", 0.4813, 0.7527, 0.3803], ["O", 0.9718, 0.6121, 0.639], ["O", 0.7375, 0.4589, 0.3588], ["O", 0.276, 0.3813, 0.3827], ["Ti", 0.7223, 0.6236, 0.481], ["O", 0.3282, 0.0027, 0.1712], ["O", 0.3555, 0.7669, 0.6607], ["O", 0.939, 0.0548, 0.6092], ["Al", 0.5859, 0.2502, 0.7024], ["O", 0.4692, 0.2922, 0.9892], ["O", 0.2805, 0.52, 0.693], ["O", 0.6433, 0.5589, 0.0387], ["Ti", 0.6051, 0.2076, 0.9795], ["O", 0.4944, 0.6014, 0.6045], ["Ti", 0.846, 0.859, 0.8983], ["O", 0.7034, 0.2152, 0.356], ["O", 0.8304, 0.9763, 0.0318], ["Al", 0.1747, 0.4053, 0.7062], ["O", 0.8742, 0.2176, 0.7727], ["O", 0.3023, 0.1332, 0.342], ["O", 0.8849, 0.2063, 0.0086], ["Ti", 0.0445, 0.5933, 0.4987], ["Ti", 0.5174, 0.434, 0.0551], ["Ti", 0.979, 0.0707, 0.9863], ["Al", 0.5478, 0.0084, 0.5705], ["O", 0.7051, 0.0287, 0.5514], ["O", 0.7017, 0.2521, 0.5976], ["O", 0.8761, 0.4518, 0.9346], ["Ti", 0.1136, 0.7846, 0.9141], ["O", 0.0252, 0.4655, 0.3573], ["Ti", 0.1552, 0.8423, 0.367], ["Ti", 0.1245, 0.3388, 0.4175], ["O", 0.5643, 0.6781, 0.8072], ["O", 0.0485, 0.7364, 0.0674], ["O", 0.0283, 0.4213, 0.7742], ["O", 0.078, 0.1969, 0.4777], ["O", 0.8532, 0.5886, 0.1621], ["O", 0.526, 0.0496, 0.4133], ["O", 0.6941, 0.4835, 0.565], ["O", 0.4673, 0.8514, 0.2559], ["Ti", 0.7913, 0.4681, 0.0649], ["Ti", 0.6151, 0.5334, 0.7025], ["O", 0.6716, 0.3429, 0.053], ["O", 0.881, 0.0521, 0.382], ["O", 0.471, 0.7903, 0.0326], ["O", 0.051, 0.0966, 0.1208], ["O", 0.5978, 0.0643, 0.0564], ["O", 0.0837, 0.8946, 0.5103], ["Ti", 0.8759, 0.5096, 0.2992], ["Ti", 0.4121, 0.4534, 0.3557], ["O", 0.7662, 0.5501, 0.7704], ["O", 0.3208, 0.1407, 0.8481], ["O", 0.4822, 0.1481, 0.6378], ["O", 0.5203, 0.847, 0.5054], ["O", 0.5456, 0.9256, 0.7081], ["O", 0.1007, 0.2617, 0.2627], ["Ti", 0.6876, 0.9406, 0.0973], ["O", 0.2563, 0.208, 0.0857], ["O", 0.6406, 0.1782, 0.829], ["Ti", 0.2574, 0.5177, 0.9606], ["O", 0.2369, 0.3781, 0.8769], ["Ti", 0.9619, 0.3023, 0.874], ["O", 0.2347, 0.2701, 0.6568], ["O", 0.1324, 0.8245, 0.7541], ["O", 0.6197, 0.6757, 0.3651], ["O", 0.0025, 0.9218, 0.9153], ["O", 0.5147, 0.3691, 0.4459], ["Ti", 0.9185, 0.5674, 0.7877], ["Ti", 0.6705, 0.3385, 0.4598], ["Ti", 0.2047, 0.1299, 0.2091], ["Ti", 0.3311, 0.6199, 0.5889], ["O", 0.8003, 0.9566, 0.784], ["Al", 0.2277, 0.2298, 0.9344], ["O", 0.1819, 0.6903, 0.5294], ["O", 0.1748, 0.6306, 0.89], ["O", 0.0797, 0.174, 0.8907], ["O", 0.2394, 0.8573, 0.9839], ["O", 0.8781, 0.6254, 0.4301], ["O", 0.1125, 0.4477, 0.5521], ["Ti", 0.9901, 0.2731, 0.1369], ["O", 0.9245, 0.7147, 0.8626], ["Ti", 0.5739, 0.6916, 0.966], ["O", 0.5536, 0.396, 0.7456], ["O", 0.0671, 0.6982, 0.3321]]}, "structure_after_r2scan": {"lattice_angstrom": [[11.379, 0.066, 0.186], [0.066, 10.938, 0.159], [0.186, 0.159, 11.514]], "sites_fractional": [["O", 0.2765, 0.9976, 0.627], ["O", 0.6797, 0.7078, 0.6038], ["O", 0.3892, 0.5082, 0.9781], ["O", 0.8655, 0.3742, 0.1824], ["O", 0.1297, 0.0063, 0.3231], ["O", 0.3336, 0.8958, 0.4003], ["Ti", 0.3347, 0.8405, 0.1118], ["Ti", 0.2041, 0.8509, 0.6397], ["Ti", 0.5259, 0.7747, 0.6649], ["O", 0.3934, 0.6143, 0.4066], ["Ti", 0.3245, 0.1371, 0.6872], ["O", 0.7217, 0.9469, 0.2615], ["O", 0.7018, 0.8048, 0.994], ["Ti", 0.1203, 0.6465, 0.2047], ["Ti", 0.7353, 0.0506, 0.3884], ["O", 0.2213, 0.5379, 0.138], ["Ti", 0.4168, 0.0119, 0.3136], ["O", 0.4643, 0.4362, 0.2046], ["O", 0.075, 0.3882, 0.0286], ["O", 0.246, 0.7667, 0.2294], ["Ti", 0.8067, 0.0956, 0.6791], ["Ti", 0.0266, 0.0647, 0.461], ["Ti", 0.4908, 0.7593, 0.3742], ["O", 0.9698, 0.648, 0.6459], ["O", 0.7495, 0.4539, 0.3694], ["O", 0.2741, 0.3944, 0.3908], ["Ti", 0.7243, 0.618, 0.4817], ["O", 0.3258, 0.9956, 0.1618], ["O", 0.3514, 0.762, 0.6649], ["O", 0.9378, 0.0784, 0.6052], ["Al", 0.5857, 0.2398, 0.7114], ["O", 0.4638, 0.2708, 0.9903], ["O", 0.2527, 0.513, 0.6595], ["O", 0.6248, 0.5443, 0.0187], ["Ti", 0.5989, 0.1894, 0.9822], ["O", 0.4876, 0.5881, 0.6171], ["Ti", 0.8463, 0.8653, 0.9056], ["O", 0.7202, 0.2122, 0.3682], ["O", 0.8186, 0.992, 0.0315], ["Al", 0.1796, 0.3931, 0.7289], ["O", 0.8665, 0.2164, 0.783], ["O", 0.3295, 0.1534, 0.3109], ["O", 0.8967, 0.2244, 0.0166], ["Ti", 0.0302, 0.6368, 0.4998], ["Ti", 0.4995, 0.4227, 0.0496], ["Ti", 0.9774, 0.0738, 0.0032], ["Al", 0.5503, 0.0066, 0.5618], ["O", 0.7099, 0.0161, 0.5492], ["O", 0.7066, 0.2396, 0.6097], ["O", 0.8704, 0.4506, 0.9328], ["Ti", 0.1054, 0.7709, 0.9318], ["O", 0.0319, 0.5013, 0.2781], ["Ti", 0.1738, 0.8546, 0.3776], ["Ti", 0.1185, 0.3656, 0.3893], ["O", 0.5639, 0.6786, 0.8071], ["O", 0.0461, 0.7151, 0.0902], ["O", 0.0268, 0.423, 0.7669], ["O", 0.0743, 0.2248, 0.4627], ["O", 0.8047, 0.5893, 0.1526], ["O", 0.5385, 0.0507, 0.4065], ["O", 0.6944, 0.4746, 0.5713], ["O", 0.4925, 0.8572, 0.2428], ["Ti", 0.7759, 0.453, 0.0589], ["Ti", 0.618, 0.531, 0.707], ["O", 0.6663, 0.3238, 0.0499], ["O", 0.8961, 0.0437, 0.3836], ["O", 0.4611, 0.7638, 0.0336], ["O", 0.0503, 0.1031, 0.1295], ["O", 0.5844, 0.054, 0.0823], ["O", 0.0938, 0.9132, 0.5188], ["Ti", 0.8681, 0.5219, 0.2787], ["Ti", 0.4178, 0.451, 0.3543], ["O", 0.7712, 0.5546, 0.7655], ["O", 0.3231, 0.1182, 0.8398], ["O", 0.4859, 0.1507, 0.6315], ["O", 0.5221, 0.8423, 0.5053], ["O", 0.54, 0.9258, 0.7022], ["O", 0.1133, 0.2759, 0.2489], ["Ti", 0.688, 0.9357, 0.1139], ["O", 0.2507, 0.2072, 0.0709], ["O", 0.6341, 0.156, 0.833], ["Ti", 0.2221, 0.4906, 0.9855], ["O", 0.2367, 0.3636, 0.8697], ["Ti", 0.9547, 0.3012, 0.8697], ["O", 0.224, 0.2598, 0.6597], ["O", 0.1326, 0.8231, 0.7736], ["O", 0.6266, 0.6736, 0.3672], ["O", 0.0003, 0.9182, 0.939], ["O", 0.522, 0.3672, 0.4426], ["Ti", 0.92, 0.5754, 0.7859], ["Ti", 0.6763, 0.3346, 0.4663], ["Ti", 0.2153, 0.1314, 0.2041], ["Ti", 0.3334, 0.6191, 0.5792], ["O", 0.8087, 0.9544, 0.7833], ["Al", 0.2302, 0.2102, 0.9222], ["O", 0.1923, 0.7144, 0.5247], ["O", 0.1571, 0.6101, 0.9013], ["O", 0.077, 0.172, 0.8959], ["O", 0.2318, 0.8402, 0.9955], ["O", 0.8772, 0.632, 0.4223], ["O", 0.0672, 0.4796, 0.4991], ["Ti", 0.0042, 0.2946, 0.1322], ["O", 0.9233, 0.7144, 0.8771], ["Ti", 0.5821, 0.6967, 0.9615], ["O", 0.5595, 0.389, 0.7571], ["O", 0.0664, 0.7298, 0.3502]]}, "run_times": ["r²SCAN and HSE06 on the channel's crystal in our DFT code (8 atoms): 91 s on 16 vCPUs (AMD EPYC).", "melt and quench of the insulator on the channel with PET-MAD, 10 runs (262 atoms): 680 to 1,458 s each on 16 vCPUs (AMD EPYC, Intel Xeon).", "r²SCAN relaxation of the stack in our DFT code, 10 runs (262 atoms): 291 to 994 s each on 16 vCPUs (AMD EPYC, Intel Xeon).", "melt, quench and vibrations of the glass with PET-MAD, on its energy's gradient, 6 runs (106 atoms): 1,972 to 2,192 s each on 4 vCPUs (Intel Xeon).", "r²SCAN relaxation of the glass in our DFT code, 6 runs (106 atoms): 150 to 600 s each on 16 vCPUs (AMD EPYC).", "levels of the glass in our DFT code, once with HSE06 and twice with dielectric-dependent PBE0, 6 runs (106 atoms): 259 to 404 s each on 16 vCPUs (AMD EPYC)."]}